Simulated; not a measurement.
{"formula": "Zr4Ir2In5", "space_group": "P2/m", "property": "plasma frequency and Fermi velocity", "method": {"name": "r²SCAN", "program": "The DFT code and BoltzTraP2 26.3.1", "known_error": "In our tests on 28 metals, its plasma frequencies missed the measured ones by 13% in the median and were mostly too high, most of all in the magnets Fe and FeSn, at 1.7 and 2.6 times the measured."}, "notes": ["BoltzTraP2 interpolated the bands from 640 irreducible k-points. The sums over the Fermi surface are at 300 K, without spin–orbit coupling. The plasma frequency is Drude's, unscreened. All electrons are taken to have one mean free path λ, which isn't calculated. Correlations that make electrons heavier are left out."], "values": {"plasma_frequency_eV": 3.4, "rms_fermi_velocity_1e5_m_per_s": 5.2, "resistivity_times_mean_free_path_1e-16_ohm_m2": 23.2, "lowest_plasma_frequency_eV": 2.13, "highest_plasma_frequency_eV": 4.55, "resistivity_times_mean_free_path_along_best_axis_1e-16_ohm_m2": 13.7, "resistivity_times_mean_free_path_along_worst_axis_1e-16_ohm_m2": 53.8}, "structure": {"cell": {"a": 7.574, "b": 3.312, "c": 9.373, "beta": 94.11}, "sites": [["Zr", "2m", 0.2862, 0, 0.5626], ["Zr", "2m", 0.3151, 0, 0.1451], ["Ir", "2n", 0.4199, 0.5, 0.3606], ["In", "1b", 0, 0.5, 0], ["In", "2n", 0.0372, 0.5, 0.3268], ["In", "2n", 0.3387, 0.5, 0.859]], "relaxed_in": "r²SCAN", "starting_structure": "a calculated one, made by putting other elements into a structure from the Materials Project or the Crystallography Open Database and relaxing it with the learned potential PET-OMat"}, "ground_state": {"method": "r²SCAN", "program": "dft", "energy_above_hull_meV_per_atom": 31, "magnetic_order": "none"}, "notes_on_the_results": {"notes": ["The plasma frequency is 4.55 eV along b, 3.08 at 15° from [101] and 2.13 at 21° from a, with a root mean square of 3.40. On their own k-mesh, these sums have 0.35 states per eV and atom at the Fermi level.", "The resistivity times λ is 13.7 × 10⁻¹⁶ Ω m² along b, 26.5 at 11° from [101] and 53.8 at 24° from [10−1], with a harmonic mean of 23.2."]}, "run_times": {"this_property": ["r²SCAN single point with band energies, 5 runs (11 atoms, 192 k-points): from 12 s (bands at 88 k-points) to 24 s (bands at 640 k-points) on 16 vCPUs (AMD EPYC), summing to 94 s.", "BoltzTraP2, band interpolation and Boltzmann transport, 3 runs (11 atoms, 7 bands): from 3 s (88 irreducible k-points) to 5 s (640 irreducible k-points) on 4 vCPUs (AMD EPYC), summing to 11 s.", "Together these used 26 vCPU-minutes."]}}